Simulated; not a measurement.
{"formula": "RbTlZn2Br6", "space_group": "C2/c", "property": "orbital make-up of the electronic states", "method": {"name": "r²SCAN+rVV10, with Löwdin's projections of the states", "program": "our DFT code", "known_error": "In our tests on 61 crystals, our DFT code and VASP agreed within 0.05 eV on a centre and 1 point on a share nine times in ten, but another choice of orbitals often changes a share by 10 to 60% of itself, and typically moves a centre by 0.1 eV, or by 0.3 for an early metal's d and 0.7 for a metal's p."}, "notes": ["Our DFT code projects the states on free atoms' orbitals, made orthogonal by Löwdin's method, and our own script averages over energy, so counts and shares are approximate.", "A shell's centre is the mean energy of the middle 80% of its filled states, over all its element's atoms, and its marks are the means around their 10% and 90% points. Its count includes its share of the bonds, so a formally empty shell has one too.", "In our tests against measurement (in arXiv:1505.05245 and arXiv:2007.11150), r²SCAN put the d states of Zn and Cd 1.6 to 3.2 eV too high.", "Energies are from the valence-band top, and states are counted down to −17 eV. A shell may have gaps between its marks, so its centre is a mean and needn't be a level. Weight in a distant band can pull a mark far out, and the centre too.", "The shares of the highest filled and the lowest empty state are means over any states that are degenerate with them. Those within 0.3 eV can differ, since a flatter band nearby can outweigh that state.", "The rest of the states lies in shells that aren't named, such as most elements' outer s, or in no orbital, as between the atoms. Most metals' empty p shells aren't projected on, so their neighbours' counts and shares take in part of that weight.", "These states are calculated without spin–orbit coupling, which would split Br 4p, Rb 4p and Tl 6p.", "The remaining notes are on the crystal's structure and ground state.", "Without spin–orbit coupling, the gap in r²SCAN+rVV10 of a halide of Tl or Pb is typically about 10% too narrow.", "With spin–orbit coupling a gap in r²SCAN+rVV10 is usually too narrow, so it needn't be nearer the real one than the gap without."], "caution": "The crystal's structure or ground state is in some doubt; see the notes after the results.", "structure": {"cell": {"a": 10.654, "b": 14.321, "c": 9.207, "beta": 88.78}, "sites": [["Rb", "4e", 0, 0.1128, 0.25], ["Tl", "4e", 0, 0.5305, 0.25], ["Zn", "8f", 0.1847, 0.3438, 0.4665], ["Br", "8f", 0.0357, 0.341, 0.0513], ["Br", "8f", 0.2082, 0.0126, 0.5225], ["Br", "8f", 0.2167, 0.2646, 0.7057]], "relaxed_in": "r²SCAN+rVV10", "starting_structure": "a calculated one from the Alexandria database"}, "values": {"filled_shells": {"Rb 4p": {"electrons_per_atom": 6.0, "centre_eV": -9.49, "lower_mark_eV": -9.5, "upper_mark_eV": -9.5}, "Tl 6s": {"electrons_per_atom": 2.0, "centre_eV": -3.41, "lower_mark_eV": -4.4, "upper_mark_eV": -0.4}, "Tl 6p": {"electrons_per_atom": 0.8, "centre_eV": null, "lower_mark_eV": null, "upper_mark_eV": -0.9}, "Zn 3d": {"electrons_per_atom": 10.0, "centre_eV": -5.7, "lower_mark_eV": -5.8, "upper_mark_eV": -5.0}, "Br 4p": {"electrons_per_atom": 5.6, "centre_eV": -1.48, "lower_mark_eV": -3.7, "upper_mark_eV": -0.4}}, "shares_within_0.3_eV_of_the_valence_band_top_percent": {"Br 4p": 86, "Tl 6s": 11, "Zn 3d": 1, "the rest": 1}, "shares_within_0.3_eV_of_the_conduction_band_bottom_percent": {"Tl 6p": 63, "Br 4p": 12, "the rest": 24}, "shares_of_the_highest_filled_state_percent": {"Br 4p": 85, "Tl 6s": 14, "Zn 3d": 1, "the rest": 1}, "shares_of_the_lowest_empty_state_percent": {"Tl 6p": 51, "Br 4p": 11, "the rest": 38}}, "ground_state": {"method": "r²SCAN+rVV10", "program": "our DFT code", "energy_above_hull_meV_per_atom": 51, "magnetic_order": "none"}, "notes_on_the_results": {"notes": ["Part of Tl 6p lies far down, among the s bands, which pull its lower mark down to −13.9 eV, and can pull its centre too, which comes out at −3.99 eV, so neither is given as a value.", "The highest energy at which Rb 4p holds most of the states is −9.46 eV, and the next band begins 3.60 eV above that.", "The remaining notes are on the crystal's structure and ground state.", "The crystal's relaxation moved far from the starting structure."]}, "run_times": {"this_property": ["Our DFT code, r²SCAN+rVV10 single point with density of states (20 atoms, 3×3×3 k-mesh, 294-point k-mesh for the density of states): 1.7 min on 16 vCPUs (Intel Xeon)."]}}